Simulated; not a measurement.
{"material": "amorphous SiO₂/largely crystalline HfO₂ with an oxide layer of 50% Dy and 50% Ta", "family": "dipole layers between amorphous silica and largely crystalline hafnia", "design": {"dopant": "Ta", "codopant": "Dy", "share": 50}, "added_cations_1e14_per_cm2": {"Dy": 3.63, "Ta": 3.63}, "method": "Learned potentials made this structure. NEP89 quenched the two films, and PET-MAD relaxed them, and then, with every mass set to 25 u, melted the middle of the stack at 5000 K, held it at 3200 K for 4.5 ps, cooled it to 1400 K in 9 ps and then to 100 K, and relaxed it. r²SCAN in our DFT code at 500 eV (PAW, Γ point, dipole correction) then relaxed it for up to 12 steps, towards 0.12 eV/Å. Atoms tagged 0 stayed where the potentials put them, and those tagged 2 moved as one body. The undoped stacks' and crystalline oxides' values were calculated beforehand in our DFT code, with the same PAW files. A threshold shift is the vacuum step of a blank, which is the same stack with a layer of HfO₂, less this stack's. The learned potential is poor for open 4f shells, so it melted Y in place of Dy, and only the DFT relaxation tells the two apart. There Dy is trivalent, with its 4f electrons held in the core, so their levels are left out of the gap.", "check_against_measurements": "This method missed its check: for six elements, differences between mean shifts were 0.32 V off, where 0.25 was allowed and predicting no change gives 0.44. That supports a large change's direction, and not its size. The other quantities are unchecked. Measured with Dy alone, in other stacks: about −0.25 V from a 1 nm cap, of which an unknown share reached the interface (Van Elshocht et al., Journal of Vacuum Science and Technology B 27, 209, 2009).", "limits": "There is no silicon channel, gate metal or fixed charge, and the layer was put at the interface by hand. The potentials have no explicit long-range electrostatics. PET-MAD's energies favour large dipoles more than r²SCAN's do, so it probably exaggerates differences between layers. The slab's free faces can set its gap. The melt's height is fixed by an assumed volume for each oxide, which the added thickness mostly repeats.", "note": "This is one small glass. Its step scatters from glass to glass by 0.6 to 1.2 V, depending on the layer, so only the mean of many is a prediction. A state's shares are as our DFT code divides it among the atoms, and another division would give other shares.", "caution": "Some of these results are doubtful; see the notes after them.", "zero_of_the_shifts": "The blank only adds HfO₂ to HfO₂, which should shift nothing, yet its vacuum step lies 0.26 ± 0.05 V from that of the stack with no layer, for an unknown cause. So the zero of these shifts is unsure by about that much, and those from the blank were mostly more negative than the measured ones. This layer's mean shift is negative from the blank and positive from the stack with no layer, so the calculation doesn't show which way it moves a threshold.", "threshold_shift_of_all_cells_V": {"mean": -0.116, "standard_error": 0.074, "cells": 128, "mean_from_the_stack_with_no_layer": 0.149}, "r2SCAN": {"vacuum_step_hafnia_less_silica_eV": -2.547, "slab_gap_eV": 3.281, "highest_filled_state_shares": {"O": 0.95, "Si": 0.03, "Hf": 0.0, "Dy": 0.01, "Ta": 0.0}, "lowest_empty_state_shares": {"O": 0.4, "Si": 0.0, "Hf": 0.59, "Dy": 0.0, "Ta": 0.01}, "threshold_shift_V": 1.046, "largest_force_left_eV_per_angstrom": 0.082, "dopants": {"Dy": {"effective_coordination_number": 4.93, "oxygen_bond_angstrom": 2.248, "share_of_its_oxygens_on_Si": 0.22, "share_of_its_oxygens_on_Hf": 0.39}, "Ta": {"effective_coordination_number": 4.6, "oxygen_bond_angstrom": 1.924, "share_of_its_oxygens_on_Si": 0.11, "share_of_its_oxygens_on_Hf": 0.44}}, "Si_O_Si_bridges": 46, "oxygens_on_one_Si": 5, "O_O_bonds": 0}, "structure_from_the_learned_potentials": {"cell_angstrom": [10.5, 10.5, 29.0], "elements": "O Si O O O O Si O O O Si O O O Si O O Si O Si O Si O O O Si O Si Si O Si Si O O O O Si O O O O O Si O O O O O Si Si Si Si O O O O O O O O Si O O Si Si Si O O Si O Si O O Hf O Hf Hf Hf Hf O Hf O Hf Hf O O Hf O Hf O Hf O Hf O O Hf O O O Hf O Hf O O O O O O O O O O Hf O O O O O O O O O O O Hf Hf Hf O Hf O O Hf O O O O Hf O Hf O Hf O O O Dy O Dy Ta O Ta O Ta O O Ta O O O O O O O O Dy Dy O O O", "tags": "010100001001101001000101011101000010001111011110110101011011111010010011112211221221121212112222111112212221122121222111122212211112121112222121111111111111111111111111", "positions_angstrom": [[2.121, 7.28, 5.039], [5.852, 8.585, 9.733], [10.264, 1.556, 7.774], [6.15, 9.752, 13.133], [2.691, 8.242, 7.528], [8.355, 8.876, 6.593], [4.831, 10.38, 5.923], [0.05, 10.174, 5.813], [5.242, 1.46, 14.586], [6.27, 8.581, 8.161], [0.687, 0.964, 6.55], [2.884, 9.306, 11.177], [0.747, 2.648, 10.103], [10.127, 7.461, 5.41], [1.676, 8.236, 11.186], [0.096, 8.623, 7.826], [5.405, 4.219, 6.189], [4.861, 5.824, 9.981], [1.073, 3.748, 7.379], [0.381, 2.865, 8.533], [3.674, 9.359, 5.344], [9.83, 3.539, 10.458], [3.021, 3.514, 5.516], [9.279, 0.639, 12.238], [0.8, 4.905, 5.055], [8.345, 1.959, 12.261], [5.887, 4.88, 14.195], [5.6, 0.801, 13.173], [0.868, 6.426, 5.623], [3.431, 5.293, 10.654], [1.425, 3.586, 5.803], [3.498, 0.993, 8.145], [4.831, 1.484, 5.448], [4.603, 10.494, 7.515], [6.998, 8.364, 10.89], [6.742, 6.724, 6.432], [9.913, 8.779, 6.364], [4.023, 2.496, 7.747], [3.216, 0.95, 9.717], [2.556, 4.813, 13.421], [8.62, 8.718, 12.9], [7.751, 5.201, 12.572], [6.857, 8.356, 6.675], [4.727, 7.452, 9.943], [2.02, 7.006, 12.155], [9.655, 3.949, 8.909], [5.99, 5.355, 11.033], [1.055, 6.288, 7.241], [3.12, 5.816, 12.212], [6.157, 5.67, 12.706], [1.317, 7.613, 8.131], [9.845, 9.737, 12.759], [0.813, 2.128, 5.4], [0.424, 9.077, 11.773], [2.126, 0.716, 7.293], [4.235, 0.827, 12.228], [8.922, 3.013, 13.344], [6.137, 9.443, 5.679], [8.559, 2.61, 10.807], [1.409, 7.566, 9.731], [3.881, 0.016, 10.866], [10.11, 4.604, 11.61], [6.785, 1.661, 12.471], [5.452, 5.758, 6.802], [7.07, 8.561, 12.511], [3.242, 7.932, 6.011], [4.287, 6.706, 6.195], [5.243, 10.01, 10.17], [4.372, 2.923, 6.204], [5.309, 5.519, 8.409], [9.166, 4.614, 12.967], [6.627, 7.238, 13.345], [7.885, 3.083, 16.088], [7.778, 5.63, 18.431], [2.65, 3.269, 21.94], [4.401, 4.684, 22.426], [4.392, 5.613, 18.544], [9.641, 3.006, 19.886], [4.4, 9.931, 22.439], [6.155, 5.796, 22.146], [6.153, 8.194, 19.838], [9.649, 3.266, 21.944], [0.9, 4.681, 22.426], [2.656, 8.198, 19.833], [2.744, 1.509, 18.308], [2.65, 0.544, 22.143], [9.657, 8.15, 19.806], [4.399, 8.557, 23.911], [0.996, 0.426, 18.671], [7.897, 3.308, 23.899], [4.459, 0.38, 18.685], [6.079, 4.266, 18.234], [9.651, 2.015, 23.528], [2.65, 8.517, 21.956], [4.397, 3.312, 23.897], [0.902, 9.929, 22.439], [0.939, 7.083, 19.997], [7.954, 9.616, 20.273], [0.798, 4.408, 20.232], [1.01, 5.574, 18.529], [2.698, 9.5, 18.199], [7.902, 4.681, 22.429], [0.9, 6.115, 23.957], [9.751, 3.958, 18.004], [4.401, 0.872, 23.956], [6.148, 3.271, 21.942], [6.148, 8.519, 21.956], [2.7, 4.331, 18.43], [7.956, 4.368, 20.173], [0.901, 0.871, 23.958], [0.903, 3.31, 23.897], [2.793, 9.996, 15.304], [2.651, 7.262, 23.535], [4.451, 4.384, 20.275], [7.906, 6.115, 23.959], [9.65, 0.538, 22.148], [6.153, 0.544, 22.145], [6.104, 6.813, 18.247], [9.625, 9.484, 18.253], [7.748, 5.805, 16.443], [0.93, 9.605, 20.25], [9.652, 5.794, 22.141], [9.649, 8.515, 21.954], [4.401, 6.116, 23.955], [6.154, 2.988, 19.804], [7.899, 9.929, 22.441], [6.151, 2.019, 23.526], [4.373, 7.095, 20.041], [2.715, 2.955, 19.862], [0.957, 1.888, 20.103], [7.837, 1.832, 20.039], [2.652, 2.02, 23.525], [6.158, 9.603, 18.411], [2.649, 5.796, 22.141], [4.399, 5.397, 16.392], [4.453, 1.822, 20.125], [7.819, 0.351, 18.598], [7.901, 0.87, 23.961], [9.652, 7.262, 23.535], [0.901, 8.557, 23.911], [6.152, 7.264, 23.537], [4.349, 9.639, 20.283], [7.896, 8.556, 23.913], [2.752, 7.011, 15.079], [6.059, 6.88, 15.562], [0.678, 8.29, 16.379], [2.031, 1.497, 15.106], [2.723, 5.071, 15.327], [0.662, 0.633, 16.658], [2.838, 8.464, 16.288], [4.662, 8.337, 16.443], [9.808, 9.615, 16.065], [8.516, 0.586, 16.512], [2.665, 6.888, 18.13], [9.481, 2.432, 16.602], [8.503, 8.362, 15.737], [3.253, 3.226, 15.591], [9.94, 5.434, 14.071], [4.532, 6.322, 12.767], [9.664, 1.52, 18.474], [0.257, 2.797, 15.352], [7.901, 7.099, 19.956], [10.426, 10.056, 14.266], [5.709, 3.317, 15.663], [9.758, 6.462, 15.827], [9.689, 6.578, 18.245], [6.075, 1.576, 18.172], [1.184, 5.296, 16.416]]}, "structure_after_r2SCAN": {"cell_angstrom": [10.5, 10.5, 29.0], "elements": "O Si O O O O Si O O O Si O O O Si O O Si O Si O Si O O O Si O Si Si O Si Si O O O O Si O O O O O Si O O O O O Si Si Si Si O O O O O O O O Si O O Si Si Si O O Si O Si O O Hf O Hf Hf Hf Hf O Hf O Hf Hf O O Hf O Hf O Hf O Hf O O Hf O O O Hf O Hf O O O O O O O O O O Hf O O O O O O O O O O O Hf Hf Hf O Hf O O Hf O O O O Hf O Hf O Hf O O O Dy O Dy Ta O Ta O Ta O O Ta O O O O O O O O Dy Dy O O O", "tags": "010100001001101001000101011101000010001111011110110101011011111010010011112211221221121212112222111112212221122121222111122212211112121112222121111111111111111111111111", "positions_angstrom": [[2.121, 7.28, 5.039], [5.876, 8.53, 9.732], [10.264, 1.556, 7.774], [6.165, 9.584, 13.088], [2.691, 8.242, 7.528], [8.355, 8.876, 6.593], [4.831, 10.38, 5.923], [0.05, 10.174, 5.813], [5.402, 1.246, 14.576], [6.27, 8.581, 8.161], [0.687, 0.964, 6.55], [2.884, 9.239, 11.175], [0.749, 2.589, 10.088], [10.127, 7.461, 5.41], [1.724, 8.119, 11.163], [0.096, 8.623, 7.826], [5.405, 4.219, 6.189], [4.891, 5.768, 9.967], [1.073, 3.748, 7.379], [0.381, 2.865, 8.533], [3.674, 9.359, 5.344], [9.829, 3.453, 10.437], [3.021, 3.514, 5.516], [9.294, 0.499, 12.17], [0.8, 4.905, 5.055], [8.343, 1.808, 12.175], [5.995, 4.673, 14.116], [5.647, 0.628, 13.128], [0.868, 6.426, 5.623], [3.464, 5.202, 10.599], [1.425, 3.586, 5.803], [3.498, 0.993, 8.145], [4.831, 1.484, 5.448], [4.603, 10.494, 7.515], [7.05, 8.268, 10.853], [6.742, 6.724, 6.432], [9.913, 8.779, 6.364], [4.023, 2.496, 7.747], [3.242, 0.907, 9.728], [2.606, 4.602, 13.31], [8.645, 8.591, 12.884], [7.83, 5.131, 12.519], [6.857, 8.356, 6.675], [4.758, 7.398, 9.994], [2.097, 6.902, 12.146], [9.648, 3.926, 8.914], [6.036, 5.247, 10.986], [1.055, 6.288, 7.241], [3.161, 5.673, 12.16], [6.21, 5.524, 12.648], [1.317, 7.613, 8.131], [9.868, 9.595, 12.666], [0.813, 2.128, 5.4], [0.42, 8.918, 11.68], [2.126, 0.716, 7.293], [4.225, 0.707, 12.269], [8.87, 2.859, 13.284], [6.137, 9.443, 5.679], [8.565, 2.498, 10.746], [1.451, 7.466, 9.715], [3.887, -0.057, 10.858], [10.146, 4.481, 11.598], [6.784, 1.482, 12.348], [5.452, 5.758, 6.802], [7.102, 8.412, 12.473], [3.242, 7.932, 6.011], [4.287, 6.706, 6.195], [5.269, 9.947, 10.206], [4.372, 2.923, 6.204], [5.309, 5.519, 8.409], [9.194, 4.447, 12.93], [6.648, 7.092, 13.308], [8.104, 2.768, 16.011], [8.041, 5.245, 18.306], [2.938, 2.833, 21.795], [4.688, 4.247, 22.28], [4.646, 5.233, 18.423], [9.925, 2.621, 19.739], [4.687, 9.494, 22.294], [6.442, 5.359, 22.0], [6.423, 7.798, 19.692], [9.936, 2.829, 21.799], [1.187, 4.244, 22.28], [2.92, 7.806, 19.687], [3.038, 1.122, 18.164], [2.937, 0.107, 21.998], [9.932, 7.767, 19.658], [4.686, 8.12, 23.766], [1.264, 0.049, 18.516], [8.184, 2.872, 23.753], [4.75, -0.012, 18.529], [6.344, 3.884, 18.09], [9.938, 1.578, 23.382], [2.937, 8.081, 21.81], [4.684, 2.875, 23.751], [1.189, 9.493, 22.294], [1.21, 6.687, 19.89], [8.259, 9.213, 20.137], [1.074, 4.002, 20.101], [1.287, 5.195, 18.416], [2.926, 9.124, 18.052], [8.19, 4.245, 22.284], [1.187, 5.679, 23.811], [10.006, 3.611, 17.878], [4.688, 0.436, 23.811], [6.435, 2.835, 21.796], [6.435, 8.082, 21.811], [2.964, 3.937, 18.303], [8.225, 3.966, 20.039], [1.188, 0.435, 23.812], [1.19, 2.873, 23.751], [3.039, 9.703, 15.098], [2.938, 6.826, 23.39], [4.734, 3.964, 20.135], [8.193, 5.679, 23.814], [9.937, 0.102, 22.003], [6.44, 0.107, 22.0], [6.357, 6.44, 18.108], [9.919, 9.132, 18.113], [8.002, 5.481, 16.339], [1.206, 9.212, 20.108], [9.939, 5.357, 21.996], [9.936, 8.078, 21.809], [4.688, 5.68, 23.81], [6.429, 2.584, 19.654], [8.186, 9.492, 22.296], [6.438, 1.583, 23.381], [4.644, 6.697, 19.924], [3.0, 2.54, 19.711], [1.24, 1.487, 19.956], [8.119, 1.436, 19.906], [2.938, 1.583, 23.38], [6.467, 9.218, 18.29], [2.936, 5.359, 21.995], [4.64, 5.072, 16.312], [4.74, 1.404, 19.988], [8.107, -0.023, 18.467], [8.188, 0.434, 23.816], [9.939, 6.825, 23.39], [1.188, 8.12, 23.766], [6.44, 6.828, 23.392], [4.621, 9.234, 20.125], [8.183, 8.119, 23.767], [3.031, 6.721, 14.988], [6.294, 6.608, 15.533], [0.944, 8.006, 16.201], [2.249, 1.204, 14.887], [2.952, 4.782, 15.192], [0.934, 0.318, 16.512], [3.082, 8.211, 16.128], [4.901, 8.094, 16.384], [10.059, 9.319, 15.918], [8.761, 0.263, 16.399], [2.924, 6.5, 18.033], [9.709, 2.107, 16.464], [8.748, 8.062, 15.646], [3.431, 2.942, 15.432], [10.046, 5.156, 14.042], [4.578, 6.114, 12.75], [9.942, 1.165, 18.332], [0.436, 2.44, 15.159], [8.167, 6.706, 19.817], [10.568, 9.871, 14.132], [5.93, 3.097, 15.59], [10.008, 6.186, 15.775], [9.965, 6.216, 18.14], [6.355, 1.19, 18.045], [1.427, 4.977, 16.298]]}, "notes_on_the_results": {"known_limit": "Where our DFT code holds a lanthanide's 4f shell in the core, it uses pslibrary's PAW files with an added f projector. That projector was set by agreement with VASP, so a repeat in VASP isn't wholly independent. "}, "run_times": ["melt and quench of 2 cells with the learned potential PET-MAD, 64 runs (168 atoms): 2,017 to 6,355 s each on 4 vCPUs (AMD EPYC, Intel Xeon).", "r²SCAN relaxation in our DFT code, 128 runs (168 atoms): 111 to 1,017 s each on 16 vCPUs (AMD EPYC, Intel Xeon).", "HSE06 single point in our DFT code, 4 runs (168 atoms): 610 to 1,222 s each on 16 vCPUs (AMD EPYC, Intel Xeon)."]}